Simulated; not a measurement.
{"title": "Selective deposition: the packing of a layer of aniline on bare NiAl(110)", "series": [{"series": "Selective deposition: a layer of aniline on each surface", "what_changes": "the surface"}, {"series": "Selective deposition: a layer of each inhibitor on bare NiAl(110)", "what_changes": "the inhibitor"}], "layer": "a layer of C₆H₆N from aniline, held by N–Al bonds", "equation": "aniline → C₆H₆N* + ½ H₂", "notation": "A star marks what is bound to the surface.", "method": {"slab": "The slab was cut from the bulk crystal, with 4 atomic layers. The lowest 2 are held at the bulk's places. For this record DFT relaxed all but the 32 held atoms of the slab's 64 (Al₃₂Ni₃₂), in a periodic cell of 11.43 by 9.90 Å at 125° (0.92 nm²) that is 25 Å high.", "dft": "Plane-wave PAW DFT, with a cutoff of 510 eV (around which the plane waves fade out), a 2×2 mesh of k-points shifted from Γ by 0.5 and 0.5 of a step, Gaussian smearing of 0.2 eV and a dipole correction. Each gas is one molecule in a box, at the same cutoff. Structures were converged on r²SCAN+rVV10's own forces, nearly always to 0.04 eV/Å, and to 0.1 unless a doubt says otherwise, by our optimiser, in which a learned potential only chooses the next point. Each energy is then a single point with a search for lower electronic states, magnetic ones included. The values in optB88-vdW, rev-vdW-DF2 and RPBE are such single points on r²SCAN+rVV10's structures, and not those methods' own minima or saddles. RPBE has no dispersion term, so can put a state that dispersion binds, as it does a large adsorbed molecule, far too high.", "form": "Its form is the product of a first reaction on the clean face: scission of its N–H bond. Our rule on r²SCAN+rVV10's rates picked it as the likeliest to last, of the forms that were calculated. The hydrogen that it leaves on the face is taken to go as H₂, with no barrier calculated. The fragment may well go on to lose more, which this layer leaves out.", "search": "Molecules were added one at a time, from 501 starts in all, which the potential PET-MAD (PET-MAD-S 1.6, learned from r²SCAN without spin), with D3(BJ) added, relaxed and ranked. The molecules could change their sites, and evenly spaced starts were tried too. The best were also annealed from 450 K with a second learned potential. At each listed coverage DFT took a few steps from the best few of each search, and relaxed the lowest. A lower packing may exist."}, "known_errors": ["This method's transition states missed our check against measurements: r²SCAN+rVV10 put 18 of 19, mostly of small molecules on silicon and metals, lower against the gas than experiments do, and was off by 0.38 eV on average (76% of their mean size, or 3.7 decades in a rate at 250 °C), and rev-vdW-DF2 by 0.30 eV (59%). A second check judged r²SCAN+rVV10's mean errors by pass marks that we fixed beforehand. Its measurements are mostly of small molecules, and its desorptions mostly of weakly bound ones, near 200 K. The 55 free-energy barriers to desorption from metals were 22% off, mostly too high, which passes, but is no better than guessing one value for all (rev-vdW-DF2 was 30% off, mostly too low, and misses). Without Au and Ag r²SCAN+rVV10's error is 32%, which would miss. The 31 on bare oxides and graphite were 18% off, which passes (rev-vdW-DF2 was 29% off, and misses). The 20 prefactors of desorption were 1.5 decades off, mostly too high, which only just passes, but is no better than guessing one value for all. The 16 free-energy barriers to a first reaction on metals were 26% off, mostly too low, which misses (rev-vdW-DF2 was 26% off, mostly too low, and misses). The 14 free-energy barriers to a layer's decomposition on metals were 51% off, mostly too high, which misses, and is no better than guessing one value for all (rev-vdW-DF2 was 50% off, and misses). The worst was four times too high, in a perfect layer that left its fragments no free site, and 3 more layers gave no value. The 10 chances that a precursor reacts at a collision were 4.2 decades off, too high in 8, which misses, and is no better than guessing one value for all (rev-vdW-DF2 was 4.0 decades off, too high in 8, and misses). About half of those references are our estimates from the dose that saturates a face, whereas the calculation is for its best site. The 12 chances that H₂ or CH₄ reacts at a collision with a metal were 1.6 decades off, too high in 12, which passes (rev-vdW-DF2 was 1.0 decades off, too high in 10, and passes). The 43 full layers' densities were 27% off, which misses. On metals the outcome was right for 42 of 43 molecules that react on heating, and 18 of 27 that leave whole, which misses. Another 5 of its slowest cases hadn't ended. No rate was checked for a precursor of Mo, Ru or Hf, on a native oxide, or for any precursor on a layer.", "Of 30 random early layers that were searched again, twice as hard and from another seed, 28 (nine on conductors) were compared in r²SCAN+rVV10, as the other two had since been given another form. The full layer's count changed in 10 (36%), by one molecule in seven and by two in three, so its density is rough. At the same coverage the mean energy of adding moved by 0.05 eV on average (4% of its mean size), either way. The first molecule's moved by over 0.1 eV in five, and by 0.69 eV (32%) at most.", "Every molecule takes one form, that of the first on the clean face, and counts only if it lies about as close to the face as that. Later reactions, such as further bonds to the face or cross-links, are left out, as are the barriers to adding each molecule. The cell holds a whole number of molecules, so the density comes in steps of 1.08 per nm². A real layer has disorder and gaps that so small a cell can't show.", "Energies are electronic ones, extrapolated to no smearing, with no zero-point, thermal or entropy terms and no spin–orbit coupling. They hold for this slab and coverage, and the slab's size wasn't varied for this case.", "These are calculated steps on ideal slabs, and no forecast of whether or where a film grows, even where the methods agree. A rule that we built on such steps called 22 of 50 published cases of selective deposition rightly (44%), where always saying “no selectivity” gets 25."], "coverages": {"about": "An energy of adding is the equation's, for each molecule that was added since the row before, and is negative where that is favourable. Heights are those of each molecule's top atom above the clean face's four highest heavy atoms. The hidden share and the widest opening (a circle's diameter) are of the molecules' van der Waals spheres, seen from straight above. The spacing is the mean distance to the nearest molecule's foot. Charges are Bader's, for each molecule's largest fragment. All but the energies are r²SCAN+rVV10's.", "in_order": [{"molecules": 0, "per_nm2": 0.0, "dipole_e_Å": 0.08, "work_function_eV": 4.85}, {"molecules": 1, "per_nm2": 1.1, "energy_of_adding_eV": {"r²SCAN+rVV10": -0.54, "rev-vdW-DF2": -0.46, "optB88-vdW": -0.57, "RPBE": 0.55}, "bonds_to_the_face": {"N–Ni": {"for_each_molecule": 1.0, "mean_Å": 2.08}, "N–Al": {"for_each_molecule": 1.0, "mean_Å": 1.93}}, "heights_Å": [4.9], "spacing_Å": 9.9, "hidden_share": 0.37, "widest_opening_Å": 5.4, "charge_e": -0.71, "dipole_e_Å": 0.44, "work_function_eV": 4.16}, {"molecules": 2, "per_nm2": 2.2, "bonds_to_the_face": {"N–Ni": {"for_each_molecule": 1.0, "mean_Å": 2.05}, "N–Al": {"for_each_molecule": 1.0, "mean_Å": 1.93}}, "heights_Å": [5.2, 5.2], "spacing_Å": 4.9, "hidden_share": 0.63, "widest_opening_Å": 3.4, "charge_e": -0.72, "dipole_e_Å": 0.7, "work_function_eV": 3.65}, {"molecules": 3, "per_nm2": 3.2, "bonds_to_the_face": {"N–Ni": {"for_each_molecule": 1.0, "mean_Å": 2.11}, "N–Al": {"for_each_molecule": 1.0, "mean_Å": 1.93}}, "heights_Å": [5.5, 5.6, 6.2], "spacing_Å": 4.0, "hidden_share": 0.86, "widest_opening_Å": 2.8, "charge_e": -0.73, "dipole_e_Å": 0.68, "work_function_eV": 3.7}, {"molecules": 4, "per_nm2": 4.3, "is": "the full layer", "bonds_to_the_face": {"N–Ni": {"for_each_molecule": 0.8, "mean_Å": 2.08}, "N–Al": {"for_each_molecule": 1.0, "mean_Å": 1.93}}, "heights_Å": [5.9, 6.0, 6.4, 6.6], "spacing_Å": 4.1, "hidden_share": 0.98, "widest_opening_Å": 0.6, "charge_e": -0.74, "dipole_e_Å": 0.62, "work_function_eV": 3.83}, {"molecules": 5, "per_nm2": 5.4, "is": "one more than the full layer", "bonds_to_the_face": {"N–Ni": {"for_each_molecule": 0.6, "mean_Å": 2.05}, "N–Al": {"for_each_molecule": 1.0, "mean_Å": 1.91}}, "heights_Å": [6.4, 6.4, 6.5, 6.7, 7.3], "spacing_Å": 3.8, "hidden_share": 1.0, "widest_opening_Å": 0.2, "charge_e": -0.72, "dipole_e_Å": 0.57, "work_function_eV": 3.91}]}, "full_layer": {"criterion": "By our own criterion the layer is full once further molecules would each gain over 0.5 eV less than the first, on average. That is the least limit that we use.", "molecules": 4, "per_nm2": 4.3, "count_by_each_method_among_the_listed_coverages": {"r²SCAN+rVV10": 4, "rev-vdW-DF2": 4, "optB88-vdW": 4, "RPBE": 4}}, "values": [{"quantity": "the energy of adding the first molecule", "eV": {"r²SCAN+rVV10": -0.54, "rev-vdW-DF2": -0.46, "optB88-vdW": -0.57, "RPBE": 0.55}, "agreement": "The slab's 3 methods with dispersion agree on the sign, and span 0.11 eV, or 20% of r²SCAN+rVV10's value. RPBE, without dispersion, has the opposite sign to r²SCAN+rVV10."}, {"quantity": "the mean energy of adding a molecule, up to the full layer", "eV": {"r²SCAN+rVV10": -0.62, "rev-vdW-DF2": -0.56, "optB88-vdW": -0.75, "RPBE": 0.69}, "agreement": "The slab's 3 methods with dispersion agree on the sign, and span 0.19 eV, or 31% of r²SCAN+rVV10's value. RPBE, without dispersion, has the opposite sign to r²SCAN+rVV10."}], "notes": ["On a 3×3 mesh of k-points, r²SCAN+rVV10 moves the first molecule's energy by -0.03 eV (5%).", "On a 3×3 mesh of k-points, r²SCAN+rVV10 moves the full layer's mean energy by -0.02 eV (3%)."], "structure": {"about": "The full layer as r²SCAN+rVV10 relaxed it, in Å, without the hydrogens on carbon. The vacuum lies along +z.", "cell_in_the_plane": [[11.43, 0.0], [-5.71, 8.08]], "molecules": ["N -1.94 2.98 13.77; C -2.54 2.65 15.01; C -3.46 1.61 15.17; C -3.99 1.32 16.43; C -3.60 2.04 17.55; C -2.68 3.07 17.40; C -2.16 3.38 16.15; H -1.23 3.68 13.97", "N -4.84 7.16 13.66; C -5.51 6.66 14.82; C -6.72 7.19 15.24; C -7.33 6.74 16.41; C -6.73 5.73 17.16; C -5.51 5.19 16.74; C -4.91 5.65 15.58; H -4.11 7.80 13.97", "N 3.71 3.18 13.71; C 3.10 2.69 14.90; C 3.90 2.43 16.02; C 3.34 1.93 17.18; C 1.97 1.65 17.25; C 1.17 1.92 16.15; C 1.72 2.46 15.00; H 4.52 3.73 13.99", "N 1.51 5.85 14.38; C 0.66 6.01 15.44; C -0.53 6.76 15.34; C -1.39 6.91 16.41; C -1.09 6.34 17.65; C 0.09 5.61 17.78; C 0.94 5.43 16.70; H 2.34 5.35 14.66"], "atoms_of_the_face_that_they_are_bonded_to": "Ni 2.88 4.03 12.04; Ni -2.86 3.99 12.09; Ni 0.01 -0.01 12.06; Al -4.24 6.00 12.24; Al -1.45 1.92 12.24; Al 1.39 6.07 12.52; Al 4.30 1.98 12.26"}, "run_times": ["search for a layer's packing with the learned potential PET-MAD and D3(BJ), 6 runs (77 to 142 atoms): 267 to 504 s each on 32 vCPUs (AMD EPYC).", "r²SCAN+rVV10 relaxation, with the learned potential PET-MAD choosing the steps, 3 runs (64 to 103 atoms): 37 to 398 s each on 16 vCPUs (AMD EPYC, Intel Xeon).", "r²SCAN+rVV10 single point, with a search for lower electronic states, 11 runs (64 to 129 atoms): 168 to 726 s each on 16 vCPUs (AMD EPYC, Intel Xeon).", "anneals by molecular dynamics, and relaxations with a learned potential, and not DFT, 5 runs (77 to 129 atoms): 122 to 209 s each on one shared H100.", "r²SCAN+rVV10 start of a relaxation, with the learned potential PET-MAD choosing the steps, 25 runs (77 to 129 atoms): 38 to 672 s each on 16 vCPUs (AMD EPYC, Intel Xeon).", "r²SCAN+rVV10 relaxation of a molecule in the DFT code, with the learned potential PET-MAD choosing the steps, 2 runs (2 to 14 atoms): 13 to 44 s each on 8 vCPUs (AMD EPYC).", "r²SCAN+rVV10 single point of a molecule in the DFT code, with a search for lower electronic states, 2 runs (2 to 14 atoms): 14 to 64 s each on 8 vCPUs (AMD EPYC).", "search for a layer's weakest molecule with the learned potential PET-MAD and D3(BJ) (116 atoms): 80 s on 16 vCPUs (AMD EPYC).", "rev-vdW-DF2 single point, with a search for lower electronic states, 7 runs (64 to 129 atoms): 82 to 399 s each on 16 vCPUs (AMD EPYC, Intel Xeon).", "optB88-vdW single point, with a search for lower electronic states, 7 runs (64 to 129 atoms): 135 to 418 s each on 16 vCPUs (AMD EPYC, Intel Xeon).", "RPBE single point, with a search for lower electronic states, 7 runs (64 to 129 atoms): 87 to 380 s each on 16 vCPUs (AMD EPYC, Intel Xeon).", "rev-vdW-DF2 single point of a molecule in the DFT code, with a search for lower electronic states, 2 runs (2 to 14 atoms): 14 to 30 s each on 8 vCPUs (AMD EPYC).", "optB88-vdW single point of a molecule in the DFT code, with a search for lower electronic states, 2 runs (2 to 14 atoms): 14 to 28 s each on 8 vCPUs (AMD EPYC).", "RPBE single point of a molecule in the DFT code, with a search for lower electronic states, 2 runs (2 to 14 atoms): 7 to 15 s each on 8 vCPUs (AMD EPYC)."]}